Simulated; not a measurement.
{"formula": "Li2O2", "space_group": "P-62m", "property": "Seebeck coefficient against doping and temperature", "of": {"carriers": "holes"}, "method": {"name": "Boltzmann equation at a constant relaxation time, on r²SCAN's bands with spin–orbit coupling", "program": "The DFT code and BoltzTraP2 26.3.1", "known_error": "In our only tests with gaps over 1 eV in r²SCAN, on three oxides and TiCoSb, whose gaps reach 2.2 eV, it fell short of all 14 measured coefficients, typically by a third."}, "notes": ["BoltzTraP2 interpolated the bands from 315 k-points that symmetry leaves distinct, and misses further points near the edges by about 1 meV.", "Each mass is that of one parabolic band with as many holes and the same conductivity or Seebeck coefficient.", "The values without an axis are for grains of all orientations side by side.", "While one sign of carrier conducts, the coefficient depends on how the relaxation time changes with energy, and not on its length. The second set of values has scattering in proportion to the density of states, which in doped crystals missed measurements by more, nearly always falling short, and sometimes had the wrong sign.", "Doping only moves the Fermi level in the static crystal's bands, which is crude at 10²¹ per cm³. Phonon drag and polarons are left out, and whether the crystal can be so doped or so heated isn't calculated.", "The remaining notes are on the crystal's structure and ground state.", "The gap in r²SCAN is typically 20 to 30% too narrow, by our tests."], "caution": "Some of these results are doubtful; see the notes after them.", "structure": {"cell": {"a": 5.306, "c": 3.953}, "sites": [["Li", "3f", 0.311, 0, 0], ["Li", "3g", 0.6449, 0, 0.5], ["O", "2e", 0, 0, 0.3097], ["O", "4h", "1/3", "2/3", 0.1917]], "relaxed_in": "r²SCAN", "starting_structure": "a guess, made by putting other elements into another crystal's structure, and relaxing or resizing it with learned potentials"}, "values": {"net_doping_per_cm3": [1e+18, 1e+19, 1e+20, 1e+21], "seebeck_coefficient_microvolt_per_K": {"300 K": [666, 468, 276, 110], "600 K": [763, 564, 368, 182], "900 K": [818, 620, 422, 231]}, "seebeck_coefficient_with_scattering_by_density_of_states_microvolt_per_K": {"300 K": [582, 386, 207, 77], "600 K": [700, 502, 308, 134], "900 K": [758, 560, 363, 176]}, "seebeck_coefficient_by_axis_microvolt_per_K": {"a": {"300 K": [670, 472, 281, 114], "600 K": [767, 568, 372, 184], "900 K": [820, 621, 424, 231]}, "c": {"300 K": [663, 465, 272, 107], "600 K": [759, 561, 364, 180], "900 K": [817, 619, 422, 231]}}, "conductivity_over_relaxation_time_1e18_per_ohm_m_s": {"300 K": [0.012, 0.12, 1.2, 12], "600 K": [0.012, 0.12, 1.2, 12], "900 K": [0.012, 0.12, 1.2, 12]}, "conductivity_over_relaxation_time_by_axis_1e18_per_ohm_m_s": {"a": {"300 K": [0.0076, 0.076, 0.76, 8.0], "600 K": [0.0079, 0.079, 0.79, 8.0], "900 K": [0.0078, 0.078, 0.78, 7.8]}, "c": {"300 K": [0.021, 0.21, 2.0, 20], "600 K": [0.02, 0.2, 2.0, 20], "900 K": [0.019, 0.19, 1.9, 19]}}, "fermi_level_below_the_valence_band_top_eV": {"300 K": [-0.12, -0.06, 0.0, 0.1], "600 K": [-0.31, -0.2, -0.07, 0.07], "900 K": [-0.53, -0.35, -0.17, 0.03]}, "conductivity_mass_in_electron_masses": {"300 K": [2.4, 2.4, 2.4, 2.3], "600 K": [2.4, 2.4, 2.4, 2.4], "900 K": [2.4, 2.4, 2.4, 2.4]}, "seebeck_mass_in_electron_masses": {"300 K": [3.8, 3.8, 3.9, 4.0], "600 K": [4.0, 4.0, 4.0, 4.1], "900 K": [4.1, 4.1, 4.1, 4.2]}, "highest_power_factor_over_relaxation_time_1e10_W_per_m_K2_s": {"300 K": 15, "600 K": 39, "900 K": 62}, "doping_at_that_power_factor_per_cm3": {"300 K": 8e+20, "600 K": 1e+21, "900 K": 1e+21}, "seebeck_coefficient_at_that_power_factor_microvolt_per_K": {"300 K": 124, "600 K": 182, "900 K": 231}, "gap_of_these_bands_eV": 2.6}, "ground_state": {"method": "r²SCAN", "program": "dft", "energy_above_hull_meV_per_atom": 14, "magnetic_order": "none"}, "notes_on_the_results": {"notes": ["The bands have a gap of 2.60 eV, against a gap of 2.61 eV without spin–orbit coupling.", "Within 0.3 eV of their top, the valence bands have maxima at Γ (one valley) and at Γ (one valley, 0.03 eV lower).", "The highest power factor is sought among the dopings of 10¹⁷ to 10²¹ per cm³ that give the coefficient the carriers' own sign, and leave the Fermi level within 0.5 eV of the gap. At 600 and 900 K it is still rising at one of those limits.", "The remaining notes are on the crystal's structure and ground state.", "The crystal lies 14 meV per atom above another structure of this formula, one from the Materials Project in space group P6_3/mmc."]}, "run_times": {"this_property": ["r²SCAN+SOC single point with band energies, 3 runs (12 atoms, 150 k-points): from 6 s (bands at 48 k-points) to 19 s (bands at 175 k-points) on 16 vCPUs, summing to 32 s.", "BoltzTraP2, band interpolation and Boltzmann transport (12 atoms, 14 bands, 315 irreducible k-points): 10 s on 4 vCPUs (AMD EPYC).", "BoltzTraP2, band interpolation and search for valleys (12 atoms, 14 bands, 315 irreducible k-points): 6 s on 4 vCPUs (AMD EPYC).", "Together these used 9.6 vCPU-minutes."]}}